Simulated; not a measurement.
{"formula": "In2SiTe", "space_group": "I-42d", "property": "band gap under pressure", "method": {"name": "r²SCAN+rVV10, from cells of slightly less and more volume with the shape and atoms relaxed, at 0 K", "program": "dft", "known_error": "In our tests of r²SCAN on nine mostly stiff crystals without moments, the gap's dE/d ln V was on average 1.0 eV from the measured one and its dE/dP 7 meV per GPa, though a soft crystal's error per GPa can be many times that."}, "notes": ["The slopes leave out spin–orbit coupling, which can change them.", "The remaining notes are on the crystal's structure and ground state.", "Without spin–orbit coupling, a narrow gap in r²SCAN+rVV10 of a compound of Sb, Te, Hg or Tl can be too wide as well as too narrow.", "With spin–orbit coupling a gap in r²SCAN+rVV10 is usually too narrow, so it needn't be nearer the real one than the gap without."], "structure": {"cell": {"a": 6.312, "c": 12.643}, "sites": [["In", "8d", 0.2011, 0.25, 0.125], ["Si", "4a", 0, 0, 0], ["Te", "4b", 0, 0, 0.5]], "relaxed_in": "r²SCAN+rVV10", "starting_structure": "a calculated one from the Alexandria database"}, "values": {"gap_slope_with_pressure_meV_per_GPa": 107, "gap_slope_with_log_volume_eV": -5.18, "least_direct_gap_slope_with_log_volume_eV": -5.18, "hydrostatic_bulk_modulus_GPa": 48.4}, "ground_state": {"method": "r²SCAN+rVV10", "program": "dft", "energy_above_hull_meV_per_atom": 81, "band_gap_eV": 0.84, "band_gap_with_spin_orbit_eV": 0.71, "magnetic_order": "none"}, "notes_on_the_results": {"notes": ["With 2% less and more volume (steps of 0.02 in ln V), and the shape and atoms relaxed, the pressure changes by +1.01 and −0.92 GPa, which is a bulk modulus of 48.4 GPa. Each 1% of volume changes a by 0.34% and c by 0.31%.", "The r²SCAN+rVV10 gap changes by +104 meV when squeezed and by −103 meV when stretched, so dE/d ln V is −5.18 eV and dE/dP is 107.0 meV per GPa.", "The gap stays direct, so the least direct gap has nearly the same slope."]}, "run_times": {"this_property": ["r²SCAN+rVV10 relaxation in a fixed cell, 5 runs (8 atoms, 147 k-points): from 5 s (1 step) to 10 s (3 steps) on 16 vCPUs (AMD EPYC), summing to 37 s.", "r²SCAN+rVV10 single point with band energies, 3 runs (8 atoms, 5×5×5 k-mesh, bands at 31 k-points): 16 to 18 s each on 4 vCPUs (AMD EPYC), summing to 51 s.", "Together these used 13 vCPU-minutes."]}}